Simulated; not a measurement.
{"formula": "CuSiO3·H2O", "space_group": "R-3", "property": "relaxed structure and ground state", "method": {"name": "vdW-DF2", "program": "VASP 6.6.1", "in_general": "The crystal is relaxed with density functional theory in VASP, a plane-wave PAW code, using vdW-DF2, a nonlocal van der Waals functional, with spin. DFT starts from a learned potential's guess (PET-MAD or PET-OMat) where that lies near the starting structure, and from the starting structure too where the guess goes far. A few collinear magnetic orders are tried wherever a moment survives, and the relaxation keeps the starting symmetry unless such an order lowers it. All this is at 0 K, for perfectly ordered crystals, without zero-point energy, spin–orbit coupling or a Hubbard U. VASP gives the energies, forces and stresses, and our own optimiser moves the atoms and the cell, with the stress corrected for the finite cutoff."}, "values": {"volume_Å3_per_atom": 10.69, "density_g_per_cm3": 3.06, "formation_energy_eV_per_atom": -1.633, "band_gap_eV": 0.84, "least_direct_gap_eV": 0.87, "magnetic_order": "antiferromagnetic", "net_spin_moment_μB_per_formula_unit": 0.0, "largest_atomic_spin_moment_μB": 0.61}, "structure": {"cell": {"a": 14.933, "c": 7.968}, "sites": [["Cu", "18f", 0.0052, 0.4059, 0.4358], ["H", "18f", 0.024, 0.1475, 0.9488], ["H", "18f", 0.0632, 0.8932, 0.1944], ["Si", "18f", 0.0432, 0.8258, 0.5416], ["O", "18f", 0.0215, 0.7218, 0.4366], ["O", "18f", 0.0465, 0.8671, 0.079], ["O", "18f", 0.0663, 0.5592, 0.3822], ["O", "18f", 0.07, 0.1804, 0.4206]], "relaxed_in": "vdW-DF2", "starting_structure": "a measured one from the Crystallography Open Database", "before_relaxation": {"space_group": "R-3", "cell": {"a": 14.566, "c": 7.778}, "sites": [["Cu", "18f", 0.0039, 0.4065, 0.437], ["H", "18f", 0.04, 0.146, 0.941], ["H", "18f", 0.053, 0.891, 0.18], ["Si", "18f", 0.0418, 0.8244, 0.5413], ["O", "18f", 0.0188, 0.7193, 0.4359], ["O", "18f", 0.0398, 0.8578, 0.0785], ["O", "18f", 0.0656, 0.5588, 0.3806], ["O", "18f", 0.0715, 0.1809, 0.4173]]}}, "measured": ["Measured at an unlisted temperature: a = 14.566 Å and c = 7.778 Å (Ribbe et al., American Mineralogist 62, 807, 1977; COD 9000576). The relaxed volume is 7.7% larger. In the measured cell, the relaxed fractional coordinates put every atom but H within 0.13 Å of its measured place, and every H within 0.26 Å. A measured place of H is often rough, above all where it was found with X-rays, which hardly see H and put it too near the atom that it is bonded to."], "notes_on_the_results": {"notes": ["Relaxed CuSiO₃·H₂O: space group R-3, 48 atoms in the primitive cell, 10.69 Å³ per atom, 3.06 g/cm³", "Neighbours: Cu has 5 O (4 at 2.00 to 2.04 and 1 at 2.64 Å) [1 more O at 2.81 Å]. H1 and H2 have 1 O at 0.98 to 0.99 Å, and face 1 O at 1.78 to 1.91 Å (O–H···O 157 to 169°). Si has 4 O (1 at 1.64, 1 at 1.65 and 2 at 1.67 Å) [SiO₄ tetrahedron, angles 106 to 112°]. O1 and O3 have 1 Si at 1.64 to 1.65 Å and 2 Cu at 2.00 to 2.04 Å. O2 has 2 H at 0.98 and 0.99 Å (109° apart) and 1 Cu at 2.64 Å. O4 has 2 Si at 1.67 Å (131° apart). The shortest Si–Si distance is 3.05 Å, Cu–Cu 3.07 Å and Cu–Si 3.17 Å.", "DFT ends in this structure both from the starting structure and from a learned potential's guess.", "Formation energy: −1.633 eV per atom, from fcc Cu (space group Fm-3m), H₂ molecules, Si (space group Fd-3m) and O₂ molecules.", "Magnetism: antiferromagnetic, with no net moment. Spins are opposed in all of the Cu–Cu pairs at 3.07 Å and in 2/3 at 3.22 Å. The spins form alternating (110) layers, 1.4 to 2.9 Å apart. The moments within atomic spheres, whose radii are about 0.4 of each atom's shortest bond and so grow with it, are Cu ±0.60; O1 ±0.12 and 0.00 μB. A doubled cell would be over our limit of 80 atoms, so spins that are one cell apart were parallel in every start.", "This is the lowest state found from five collinear starts. On the structure relaxed from parallel spins, rougher runs with fewer k-points give the states these energies in meV per Cu, by the share of Cu–Cu pairs that are opposed: this order (all at 3.05 Å and 2/3 at 3.22 Å), −23; none at 3.05 Å and 2/3 at 3.22 Å, −13.3; all at 3.05 Å and none at 3.22 Å, −11.4; parallel, 0. With each relaxed and with the full k-points, this state lies 25 meV per Cu below parallel spins. The list leaves out the state without moments, which lies at +136.", "This order shifts atoms by up to 0.01 Å, which is averaged out in the structure above. Before that averaging, 1/3 of Cu has 5 O (4 at 2.01 to 2.05 and 1 at 2.62 Å) and 2/3 has 5 O (4 at 2.00 to 2.04 and 1 at 2.65 Å).", "Band gap (vdW-DF2): 0.84 eV, indirect, from the zone-boundary point k = (0.5, 0, 0.5) to the zone-boundary point k = (0.5, 0.5, 0). The least direct gap is 0.87 eV, at the zone-boundary point k = (0.5, 0, 0.5). Here k is in the reciprocal axes of the conventional cell."]}, "run_times": {"this_calculation": ["The learned potential PET-MAD, first guess at the structure, which DFT may not use (48 atoms): 19 s on 4 vCPUs (Intel Xeon).", "VASP, vdW-DF2 single point, 9 runs (48 atoms): from 1.7 min (3×3×3 k-mesh, light settings) to 9.3 min (40 k-points, spin-polarised) on 32 vCPUs, summing to 43 min.", "The learned potential PET-OMat, finite-difference Hessian to precondition DFT's relaxation, 5 runs (48 atoms): 19 to 29 s each on 4 vCPUs (AMD EPYC), summing to 1.9 min.", "VASP, vdW-DF2 relaxation, 5 runs (48 atoms, spin-polarised): from 20 min (54 k-points, 3 steps) to 48 min (3×3×3 k-mesh, 11 steps) on 32 vCPUs, summing to 3.0 h.", "VASP, vdW-DF2 single point with band energies (48 atoms, 48 k-points, bands at 241 k-points, spin-polarised): 64 min on 32 vCPUs (AMD EPYC).", "Together these used 152 vCPU-hours."]}}